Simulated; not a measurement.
{"material": "amorphous Ti₀.₆Y₀.₄O₁.₈ on SiGe", "family": "amorphous insulators on silicon, germanium and other cubic channels", "design": {"channel": "SiGe", "host": "Ti", "guest": "Y", "share": 0.4, "nitrogen": 0}, "what": "one cell of amorphous Ti₀.₆Y₀.₄O₁.₈", "formula": "Ti21Y14O63", "method": "Quenched from the melt with the learned potential PET-MAD, which also gave the vibrations, and relaxed with its cell in r²SCAN (our DFT code). The gap with vibrations is from one snapshot, so its difference from the gap at rest is noisy. A gap is at Γ. It passes over one filled level for every 20 anions, and up to as many empty ones that are spread over fewer than ten atoms. The optical permittivity is from r²SCAN in VASP.", "check_against_measurements": {"summary": "This method failed its check, against internal photoemission from one group on 12 channels and photoemission from seven groups on silicon. Between channels, a change in the insulator's conduction edge over the channel's valence edge was 0.68 eV off (root mean square), where 0.5 was allowed and predicting no change gives 0.70. A change of insulator was 0.69 eV off for electrons, against 0.64, and 0.87 for holes, against 0.92. Without silica, both were about twice as far off as predicting no change. Against internal photoemission, the conduction edges of insulators other than silica lay 0.5 eV too low on silicon, on average, and 0.5 eV too high on germanium. Barriers for holes were 0.7 eV too high on average, and Al₂O₃'s and HfO₂'s on silicon 0.9 to 2.3 eV too high. Nine of the alloy channels weren't compared, SiGe among them. The channel's gap, which the barrier for electrons subtracts, is unchecked, as are the density, the permittivity and the bonds.", "properties": {}}, "caveats": ["By our own rule, a cell is partly crystallised if its cations' strongest Bragg peak is over half a perfect crystal's. Glassy ones have 0.15 to 0.4 of it, and some lie between.", "The hybrid's gaps of these glasses can miss those of real films by about 2 eV either way. Silica's is 9.9 eV against a measured 8.9 (Afanas'ev and Stesmans, 2000)."], "quench_ps": 14.4, "partly_crystallised": false, "density_g_cm3": 4.165, "optical_permittivity_zz": 4.35, "gap_ev": {"r2scan": 3.601, "hse06": 4.837, "dielectric_dependent_pbe0": 5.409, "dielectric_dependent_pbe0_with_vibrations": 5.048}, "cations": {"Ti": {"anions_around": 5.381, "median_bond_angstrom": 1.929}, "Y": {"anions_around": 7.0, "median_bond_angstrom": 2.331}}, "largest_force_left_ev_angstrom": 0.057, "structure_from_learned_potential": {"lattice_angstrom": [[10.898, 0.0, 0.0], [0.0, 10.898, 0.0], [0.0, 0.0, 10.898]], "sites_fractional": [["O", 0.9077, 0.6811, 0.8364], ["Y", 0.014, 0.8582, 0.8979], ["O", 0.4389, 0.0362, 0.2407], ["O", 0.0181, 0.3346, 0.2199], ["Ti", 0.9265, 0.757, 0.2632], ["Y", 0.0454, 0.1501, 0.125], ["O", 0.189, 0.9702, 0.8605], ["Y", 0.6253, 0.8064, 0.6616], ["O", 0.2487, 0.2712, 0.487], ["O", 0.8995, 0.8279, 0.1001], ["Ti", 0.3698, 0.2289, 0.5967], ["O", 0.7636, 0.2457, 0.7024], ["O", 0.0658, 0.9325, 0.5452], ["O", 0.9218, 0.8851, 0.3577], ["O", 0.8403, 0.2738, 0.0301], ["Ti", 0.5915, 0.018, 0.9186], ["Ti", 0.5303, 0.6955, 0.9317], ["Ti", 0.682, 0.3059, 0.0298], ["O", 0.4343, 0.8553, 0.5631], ["Ti", 0.6161, 0.2799, 0.7606], ["O", 0.5814, 0.622, 0.0674], ["O", 0.5852, 0.1712, 0.0399], ["Y", 0.8646, 0.2353, 0.3463], ["Ti", 0.7149, 0.558, 0.174], ["O", 0.073, 0.5219, 0.6538], ["O", 0.5983, 0.532, 0.3228], ["O", 0.1753, 0.7689, 0.0002], ["O", 0.3078, 0.6072, 0.5648], ["O", 0.5578, 0.1251, 0.7912], ["Y", 0.4549, 0.647, 0.424], ["O", 0.4134, 0.7887, 0.0489], ["O", 0.8223, 0.4599, 0.2677], ["Ti", 0.816, 0.9776, 0.0864], ["O", 0.8072, 0.5383, 0.021], ["O", 0.1218, 0.803, 0.2645], ["O", 0.372, 0.2814, 0.9642], ["O", 0.4157, 0.4358, 0.4255], ["O", 0.8493, 0.0896, 0.2006], ["O", 0.0374, 0.2657, 0.7032], ["Y", 0.3789, 0.4705, 0.046], ["Ti", 0.5398, 0.3695, 0.3154], ["Ti", 0.4609, 0.9454, 0.4206], ["Ti", 0.9624, 0.6729, 0.6742], ["O", 0.6185, 0.9616, 0.4327], ["O", 0.6086, 0.3991, 0.147], ["O", 0.1056, 0.7548, 0.7215], ["Y", 0.2504, 0.5979, 0.766], ["O", 0.4185, 0.5809, 0.886], ["Ti", 0.4897, 0.898, 0.1567], ["Y", 0.9958, 0.4326, 0.0214], ["O", 0.9548, 0.633, 0.3921], ["O", 0.9517, 0.9929, 0.7452], ["O", 0.6135, 0.6624, 0.5305], ["O", 0.6425, 0.9245, 0.098], ["O", 0.1933, 0.4738, 0.9316], ["O", 0.8599, 0.781, 0.5971], ["O", 0.0812, 0.0951, 0.3234], ["Y", 0.2423, 0.9227, 0.6508], ["Ti", 0.4023, 0.1679, 0.0819], ["O", 0.9278, 0.3918, 0.4733], ["O", 0.6489, 0.3931, 0.8845], ["O", 0.2634, 0.9624, 0.4207], ["Ti", 0.9573, 0.4, 0.6525], ["O", 0.302, 0.5929, 0.1866], ["O", 0.4197, 0.0094, 0.9971], ["O", 0.3411, 0.7954, 0.795], ["O", 0.4152, 0.2896, 0.219], ["Ti", 0.3045, 0.8758, 0.9317], ["Y", 0.2119, 0.2765, 0.8293], ["O", 0.2973, 0.1256, 0.6996], ["O", 0.7562, 0.0379, 0.9275], ["O", 0.7266, 0.9742, 0.6527], ["O", 0.5687, 0.863, 0.8585], ["O", 0.245, 0.1361, 0.1295], ["Y", 0.9091, 0.1686, 0.8437], ["O", 0.9054, 0.4205, 0.8312], ["Ti", 0.176, 0.6881, 0.153], ["O", 0.0656, 0.2522, 0.9555], ["Y", 0.2832, 0.1514, 0.3323], ["O", 0.8551, 0.1037, 0.4971], ["O", 0.1586, 0.4818, 0.3884], ["O", 0.0383, 0.5884, 0.168], ["O", 0.7638, 0.6933, 0.2607], ["O", 0.8323, 0.5411, 0.6537], ["Ti", 0.7898, 0.55, 0.8492], ["Ti", 0.0953, 0.9397, 0.3823], ["Y", 0.7693, 0.5704, 0.4527], ["Ti", 0.2679, 0.4518, 0.5121], ["O", 0.4417, 0.1208, 0.4821], ["Ti", 0.0088, 0.4807, 0.3241], ["O", 0.6533, 0.6491, 0.8135], ["O", 0.4653, 0.8103, 0.302], ["O", 0.5324, 0.2997, 0.6209], ["O", 0.9659, 0.0245, 0.9969], ["Ti", 0.8879, 0.963, 0.5951], ["O", 0.6592, 0.2729, 0.3801], ["Y", 0.6545, 0.1265, 0.5394], ["O", 0.3, 0.3879, 0.6794]]}, "structure_after_r2scan": {"lattice_angstrom": [[11.167, -0.004, -0.027], [-0.004, 10.878, 0.059], [-0.027, 0.059, 10.692]], "sites_fractional": [["O", 0.9112, 0.6768, 0.8413], ["Y", 0.0171, 0.8591, 0.9019], ["O", 0.4413, 0.038, 0.2414], ["O", 0.009, 0.3331, 0.2212], ["Ti", 0.9304, 0.756, 0.2663], ["Y", 0.0429, 0.15, 0.1289], ["O", 0.1927, 0.9717, 0.8679], ["Y", 0.6182, 0.8191, 0.6539], ["O", 0.2583, 0.2696, 0.4824], ["O", 0.9027, 0.8265, 0.0999], ["Ti", 0.3724, 0.2253, 0.6001], ["O", 0.7486, 0.2339, 0.7178], ["O", 0.0713, 0.9368, 0.5484], ["O", 0.93, 0.8862, 0.359], ["O", 0.8373, 0.2714, 0.0322], ["Ti", 0.5944, 0.0191, 0.9073], ["Ti", 0.5311, 0.6976, 0.9311], ["Ti", 0.6978, 0.3443, 0.0138], ["O", 0.4262, 0.8431, 0.5652], ["Ti", 0.6064, 0.2662, 0.7828], ["O", 0.5995, 0.6453, 0.0703], ["O", 0.5974, 0.2102, 0.9658], ["Y", 0.8464, 0.2435, 0.34], ["Ti", 0.7124, 0.5635, 0.1776], ["O", 0.0711, 0.524, 0.6595], ["O", 0.6001, 0.5351, 0.323], ["O", 0.1785, 0.7688, 0.0061], ["O", 0.3067, 0.6052, 0.5611], ["O", 0.5566, 0.0922, 0.7591], ["Y", 0.4585, 0.6471, 0.4295], ["O", 0.4188, 0.7923, 0.0505], ["O", 0.8176, 0.4592, 0.2719], ["Ti", 0.8178, 0.9765, 0.0881], ["O", 0.7948, 0.5169, 0.0203], ["O", 0.1221, 0.7949, 0.2706], ["O", 0.3624, 0.2783, 0.9521], ["O", 0.4166, 0.4376, 0.4188], ["O", 0.8533, 0.0882, 0.2044], ["O", 0.0328, 0.2628, 0.6987], ["Y", 0.3597, 0.4622, 0.0447], ["Ti", 0.5383, 0.3728, 0.3096], ["Ti", 0.4576, 0.9418, 0.4278], ["Ti", 0.9697, 0.676, 0.6775], ["O", 0.6113, 0.9491, 0.4649], ["O", 0.606, 0.4033, 0.1421], ["O", 0.1088, 0.7555, 0.7276], ["Y", 0.252, 0.5958, 0.7651], ["O", 0.4205, 0.578, 0.8935], ["Ti", 0.4967, 0.9016, 0.158], ["Y", 0.9898, 0.4336, 0.0182], ["O", 0.9557, 0.6303, 0.3944], ["O", 0.9594, 0.9951, 0.7468], ["O", 0.6159, 0.6629, 0.5359], ["O", 0.6468, 0.9369, 0.1089], ["O", 0.19, 0.4743, 0.9331], ["O", 0.8745, 0.7824, 0.594], ["O", 0.0946, 0.0878, 0.32], ["Y", 0.242, 0.9224, 0.654], ["Ti", 0.3946, 0.1681, 0.0745], ["O", 0.9227, 0.3916, 0.4749], ["O", 0.6585, 0.415, 0.8571], ["O", 0.2678, 0.9579, 0.4239], ["Ti", 0.9588, 0.4022, 0.6558], ["O", 0.3001, 0.5908, 0.1889], ["O", 0.4326, 0.0153, 0.9956], ["O", 0.3382, 0.7935, 0.7992], ["O", 0.4159, 0.2904, 0.2076], ["Ti", 0.3049, 0.8737, 0.9371], ["Y", 0.2007, 0.2717, 0.823], ["O", 0.2919, 0.1244, 0.7003], ["O", 0.7571, 0.0299, 0.9263], ["O", 0.7432, 0.9695, 0.6609], ["O", 0.5669, 0.8607, 0.8585], ["O", 0.2457, 0.1357, 0.1224], ["Y", 0.9041, 0.1671, 0.8452], ["O", 0.9035, 0.4139, 0.8282], ["Ti", 0.1723, 0.6807, 0.1574], ["O", 0.0609, 0.2545, 0.9569], ["Y", 0.2872, 0.1457, 0.3317], ["O", 0.8481, 0.1084, 0.4958], ["O", 0.1527, 0.4753, 0.3902], ["O", 0.0348, 0.5853, 0.1666], ["O", 0.7695, 0.6957, 0.2658], ["O", 0.832, 0.5443, 0.6556], ["Ti", 0.783, 0.5519, 0.8318], ["Ti", 0.1019, 0.9347, 0.3844], ["Y", 0.7692, 0.576, 0.4547], ["Ti", 0.2709, 0.4491, 0.5063], ["O", 0.4426, 0.1173, 0.4857], ["Ti", 0.0036, 0.4756, 0.3299], ["O", 0.6553, 0.6564, 0.8112], ["O", 0.4728, 0.8121, 0.3059], ["O", 0.5234, 0.2971, 0.6401], ["O", 0.9646, 0.0261, 0.9985], ["Ti", 0.8926, 0.9659, 0.5943], ["O", 0.6485, 0.2741, 0.3837], ["Y", 0.6542, 0.1251, 0.5539], ["O", 0.2929, 0.389, 0.678]]}, "run_times": ["r²SCAN and HSE06 on the channel's crystal in our DFT code (8 atoms): 40 s on 16 vCPUs (AMD EPYC).", "melt, quench and vibrations of the glass with PET-MAD, 6 runs (98 atoms): 1,936 to 2,183 s each on 4 vCPUs (AMD EPYC).", "r²SCAN relaxation of the glass in our DFT code, 6 runs (98 atoms): 217 to 572 s each on 16 vCPUs (AMD EPYC, Intel Xeon).", "levels of the glass in our DFT code, once with HSE06 and twice with dielectric-dependent PBE0, 6 runs (98 atoms): 278 to 451 s each on 16 vCPUs (AMD EPYC).", "melt and quench of the insulator on the channel with PET-MAD, 10 runs (216 atoms): 794 to 1,405 s each on 16 vCPUs (AMD EPYC).", "r²SCAN relaxation of the stack in our DFT code, 10 runs (216 atoms): 167 to 406 s each on 16 vCPUs (AMD EPYC, Intel Xeon)."]}